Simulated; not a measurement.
{"formula": "Zr2AuP", "space_group": "R-3m", "property": "electric field gradients and quadrupole couplings", "method": {"name": "r²SCAN", "program": "dft", "known_error": "These runs use's own PAW data, which differ from the ground state's."}, "notes": ["The gradients are for atoms at rest. Vzz is the tensor's principal value of largest size. A coupling is the size of eQVzz/h, for the isotope's tabulated quadrupole moment Q (Stone, IAEA, INDC(NDS)-0833, 2021).", "Spin–orbit coupling is left out, which can move the gradients at and beside Au. In our tests it moved some heavy elements' by next to nothing, and Bi's in Bi₂Se₃ by over half."], "caution": "Some of these results are doubtful; see the notes after them.", "values": {"sites": {"Zr": {"Vzz_1e21_V_per_m2": 1.87, "asymmetry": 0.0, "isotope": "91Zr", "quadrupole_coupling_size_MHz": 7.95, "highest_NQR_line_MHz": 2.39}, "Au": {"Vzz_1e21_V_per_m2": -27.4, "asymmetry": 0.0, "Vzz_axis": "along c", "isotope": "197Au", "quadrupole_coupling_size_MHz": 362, "highest_NQR_line_MHz": 181}, "P": {"Vzz_1e21_V_per_m2": -0.08, "asymmetry": 0.0}}}, "structure": {"cell": {"a": 3.653, "c": 20.812}, "sites": [["Zr", "6c", 0, 0, 0.2379], ["Au", "3a", 0, 0, 0], ["P", "3b", 0, 0, 0.5]], "relaxed_in": "r²SCAN", "starting_structure": "a calculated one from the Alexandria database"}, "ground_state": {"method": "r²SCAN", "program": "dft", "energy_above_hull_meV_per_atom": 83, "magnetic_order": "none"}, "notes_on_the_results": {"notes": ["By Löwdin's projections in the DFT code, Au's d orbitals hold 9.59 electrons, and dxy + dx²−y² − (dxz + dyz)/2 − dz² is +0.06, with z along the axis of Vzz. These counts move charge from anions to cations, so they compare only between sites with like neighbours, and to about 0.03 electron. A positive imbalance makes Vzz more positive, but uneven p orbitals, which aren't counted, often outweigh it.", "The gradient at Au is less sure than the known error says. Those of linear gold(I) were 11 to 38% too small, and those of square-planar gold(III) up to 1.9 mm/s off, most of all where the measured one is near zero.", "At Zr and P, a coarser mesh of k-points may change the gradient by up to a quarter, or by 0.04 × 10²¹ V/m² where it is small."]}, "run_times": {"this_property": ["r²SCAN single point with electric field gradients (4 atoms, 16,384 k-points): 96 s on 4 vCPUs (Intel Xeon).", "r²SCAN single point with electric field gradients on a coarser k-mesh as a check (4 atoms, 5,324 k-points): 56 s on 4 vCPUs (Intel Xeon).", "r²SCAN single point (4 atoms, 2,916 k-points): 26 s on 4 vCPUs (Intel Xeon).", "Together these used 12 vCPU-minutes."]}}